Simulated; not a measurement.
{"material": "amorphous Ni₆₂Zr₂₅Si₁₃", "nominal_atomic_percent": {"Ni": 62.0, "Si": 13.0, "Zr": 25.0}, "how_its_cells_were_made": "The learned potential PET-MAD-S 1.6 cooled 6 melts of about 100 atoms (starting temperature 1900 to 2300 K) at 21 to 25 K/ps, with its pressure corrected to DFT's, to 45% of their starting temperature, and then to 300 K in a few ps. VASP, in r²SCAN at one k-point, without spin, then relaxed each glass's atoms and volume at 0 K. So fast a quench leaves more disorder than a real glass has, and the composition may really crystallise or unmix.", "cell": "Number 1 of 6. One cell's values scatter about the glass's.", "atoms_in_the_cell": {"Ni": 62, "Si": 13, "Zr": 25}, "structure": {"method": "A learned potential's quench, relaxed in r²SCAN by VASP.", "cubic_cell_side_angstrom": 11.059, "positions_angstrom": {"Ni": [[7.28, 9.34, 6.2], [10.55, 7.71, 8.87], [10.72, 2.02, 5.62], [4.45, 6.71, 8.89], [3.86, 3.83, 5.85], [4.23, 0.54, 5.44], [9.03, 1.27, 9.35], [0.39, 5.19, 1.89], [4.99, 9.45, 2.41], [1.9, 2.55, 0.4], [9.2, 5.42, 8.44], [1.87, 7.69, 5.79], [8.72, 2.09, 0.9], [10.88, 2.74, 2.12], [3.6, 9.2, 9.56], [6.86, 6.64, 4.54], [0.41, 7.55, 2.07], [6.46, 7.57, 10.27], [8.84, 10.13, 4.48], [8.56, 10.78, 0.24], [0.48, 5.41, 8.91], [2.9, 0.03, 3.47], [1.35, 4.22, 5.57], [1.52, 3.14, 9.18], [5.79, 0.24, 0.78], [1.6, 2.06, 4.27], [10.06, 9.17, 6.67], [2.45, 0.9, 9.26], [4.57, 4.82, 1.51], [8.15, 3.48, 9.56], [2.66, 6.34, 2.15], [5.57, 8.59, 7.81], [8.39, 5.83, 10.61], [6.81, 4.05, 0.19], [10.11, 0.4, 2.05], [7.48, 11.0, 2.5], [8.58, 3.09, 5.91], [0.07, 6.7, 10.84], [7.4, 4.36, 4.11], [3.72, 10.5, 7.58], [5.0, 4.13, 8.16], [3.82, 1.9, 1.71], [10.87, 8.26, 4.42], [4.38, 1.88, 7.68], [4.07, 2.41, 3.98], [2.04, 7.3, 9.18], [6.73, 5.64, 8.88], [8.71, 8.27, 10.76], [9.57, 9.94, 9.03], [7.03, 8.65, 3.4], [4.79, 7.03, 3.24], [2.38, 9.97, 5.74], [9.22, 6.43, 3.52], [6.68, 0.17, 4.72], [8.8, 4.26, 2.02], [4.9, 0.4, 9.48], [8.48, 5.58, 6.04], [3.21, 5.96, 4.83], [10.87, 9.26, 10.98], [1.02, 10.0, 1.87], [6.86, 1.85, 8.17], [11.06, 0.71, 7.91]], "Si": [[8.69, 7.88, 5.16], [3.39, 8.09, 7.37], [7.44, 4.1, 7.53], [6.88, 9.14, 1.02], [5.2, 5.39, 10.49], [5.86, 0.06, 7.02], [5.05, 4.75, 3.88], [1.04, 6.26, 4.0], [1.4, 1.16, 2.17], [9.57, 6.37, 1.3], [1.77, 8.24, 0.3], [7.01, 1.67, 10.53], [5.12, 0.51, 3.11]], "Zr": [[6.9, 6.27, 1.85], [1.19, 9.61, 8.33], [0.32, 10.8, 4.56], [2.52, 8.54, 3.32], [2.32, 5.24, 10.85], [10.84, 6.51, 6.56], [3.22, 10.79, 0.52], [5.45, 6.06, 6.43], [9.39, 9.02, 2.23], [8.79, 1.74, 3.68], [0.08, 0.78, 10.66], [6.08, 2.58, 5.63], [6.98, 10.13, 9.43], [10.33, 3.97, 10.89], [2.62, 5.15, 7.59], [10.25, 4.24, 4.26], [2.14, 1.71, 6.77], [8.72, 0.47, 6.81], [2.37, 3.93, 2.91], [4.92, 9.1, 5.18], [10.39, 3.26, 7.78], [4.4, 7.79, 0.56], [6.3, 2.82, 2.2], [4.36, 2.7, 10.35], [8.14, 7.65, 8.0]]}}, "density": {"method": "The volume that VASP's r²SCAN gave after the learned potential's quench.", "known_error": "Against 31 measured amorphous metals it was 3% high on average, and its root-mean-square error in a change was 9%.", "g_per_cm3": 7.72}, "resistivity": {"method": "Calculated by the Kubo–Greenwood formula, in r²SCAN without spin, by our plane-wave PAW DFT code, at 500 eV on a shifted 3×3×3 mesh. The formula's delta function is broadened to a half-width of 0.1 eV at 1/e of its height. The conductivity is averaged over the axes. The structure is VASP's relaxed one, with no thermal motion, so the temperature enters only by the Fermi function. Spin–orbit coupling, localisation beyond the cell, and a real sample's impurities, voids and surfaces are left out.", "known_error": "It narrowly missed our bar on 93 measured amorphous metals with under 40% of Mn, Fe and Co. It was about 10% low on average, and the root-mean-square error of the logarithm was 26% (32% among films), against 53% for one constant. By a split made afterwards, the 71 that are based on transition metals give 21% against 28%, with 83% of clearly different pairs in the right order, where our bar is 85%. All ten that measure over 300 µΩ cm came out at 0.4 to 0.7 of that. Only one of the 93 held nitrogen, and none was a boride or phosphide of an early transition metal.", "at_300_k_microohm_cm": 194.0, "at_other_broadenings_microohm_cm": {"0.05 eV": 203.0, "0.2 eV": 179.0, "0.4 eV": 173.0}, "notes_on_the_results": {"cautions": ["Among the checked alloys that were calculated at 100 to 200 µΩ cm, one constant did as well as this method (22%), so a small difference from another such alloy may not be real."]}}, "density_of_states": {"method": "Our sums over the same levels, in r²SCAN without spin, by our plane-wave PAW DFT code, each broadened by exp(−x²/s²) with s = 0.15 eV, and counting both spins.", "known_error": "It wasn't checked against measurements. A measured Sommerfeld coefficient is larger than the bare one, by the electrons' coupling to vibrations and spins.", "at_the_fermi_level_per_ev_and_atom": 0.6}, "run_times": ["r²SCAN ground state and Kubo–Greenwood sums in our DFT code (100 atoms): 247 s on 16 vCPUs (AMD EPYC)."]}